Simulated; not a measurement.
{"formula": "Ag2InAlTe4", "space_group": "I-4", "property": "point defect", "of": {"defect": "F on Te's site"}, "method": {"name": "HSE06 supercell at one k-point, with the atoms held where r²SCAN+rVV10 left them after a search in PBEsol, and corrected for its size", "program": "VASP 6.6.1, with our DFT code for the band gap and the permittivities, and pydefect 0.10.1 for the correction", "known_error": "Twenty donors' levels were 0.13 eV from measured ones on average, but the eight deeper than 0.1 eV were 0.3 off and the worst 1.2."}, "notes": ["Charges from +1 to −1 were calculated, in a supercell of 48 atoms whose images lie 11.9 Å apart. There, at one mean-value k-point, away from Γ, VASP relaxed ten defect structures with PBEsol, and then, with r²SCAN+rVV10, the best at each charge that the defect held. A relaxation stops, often at its first step in the second functional, once it is predicted to gain under 4 meV more in the first or 8 meV in the second, and that gain is counted. One that runs out of steps may have up to 50 meV left. The size correction (after Kumagai and Oba) uses a static permittivity of 10.6 to 10.9 by axis.", "Only the nearest neighbours are listed, so longer bonds may be left out.", "The remaining notes are on the crystal's structure and ground state.", "r²SCAN+rVV10 puts Cu's and Ag's filled d levels too high, so such a compound's gap is typically 0.6 to 1.1 eV too narrow, and can close.", "With spin–orbit coupling a gap in r²SCAN+rVV10 is usually too narrow, so it needn't be nearer the real one than the gap without."], "values": {"host_band_gap_eV": 1.52, "stable_charges": [1, -1], "further_charges_may_be_stable": true, "transition_levels": [{"charges": "+1/-1", "above_valence_band_eV": 0.81, "below_conduction_band_eV": 0.71}]}, "structure": {"cell": {"a": 6.407, "c": 12.401}, "sites": [["Ag", "2a", 0, 0, 0], ["Ag", "2c", 0, 0.5, 0.25], ["In", "2b", 0, 0, 0.5], ["Al", "2d", 0, 0.5, 0.75], ["Te", "8g", 0.2374, 0.2584, 0.8693]], "relaxed_in": "r²SCAN+rVV10", "starting_structure": "a calculated one, made by putting other elements into a structure from the Materials Project or the Crystallography Open Database and relaxing it with the learned potential PET-OMat"}, "ground_state": {"method": "r²SCAN+rVV10", "program": "our DFT code", "energy_above_hull_meV_per_atom": 0, "magnetic_order": "none"}, "notes_on_the_results": {"notes": ["VASP then ran HSE06 on three of the defect's structures and on the perfect cell, with the atoms held. Those are the states that were stable in r²SCAN or might become so, and the hybrid hasn't tested any other charge. The valence-band top is the perfect cell's highest level, moved by r²SCAN's step from its k-point to the true top, and the gap of 1.5 eV is HSE06's by our DFT code. These values leave out spin–orbit coupling, which narrows the ground state's gap by 0.18 eV.", "As the Fermi level rises through the gap, the defect's charge goes from +1 to −1. (+1/−1) lies 0.81 eV above the valence-band top and 0.71 eV below the conduction-band bottom. It takes more than one electron at once, but there the charge 0 lies 0.10 eV higher, so near that a negative U isn't shown.", "Counting from the valence-band top, the study from r²SCAN+rVV10's energies, in the same gap, has (+1/−1) at 0.68 eV.", "At a charge of +1, it has 1 Al at 1.70 Å and 1 In at 2.96 Å, where Te had 1 Al at 2.63 Å, 2 Ag at 2.78 Å and 1 In at 2.80 Å (of which 2 Ag are now 3.90 to 3.96 Å away), and lies 1.0 Å off the site. At a charge of −1, it has 1 Al at 1.69 Å and 1 In at 2.58 Å, where Te had 1 Al at 2.63 Å, 2 Ag at 2.78 Å and 1 In at 2.80 Å (of which 2 Ag are now 3.63 to 3.93 Å away), and lies 1.1 Å off the site, and one In atom has moved 1.7 Å towards the defect's site."]}, "run_times": {"this_property": ["Our DFT code, r²SCAN single point, 2 runs (8 atoms): 15 s (36 k-points) and 30 s (144 k-points) on 4 vCPUs (Intel Xeon).", "Our DFT code, r²SCAN single point with band energies, 3 runs (8 atoms): from 8 s (36 k-points, bands at 3 k-points) to 37 s (36 k-points, bands at 49 k-points) on 4 vCPUs, summing to 64 s.", "Our DFT code, HSE06 single point with band energies (8 atoms, 75 k-points, bands at 3 k-points): 99 s on 16 vCPUs (AMD EPYC).", "Our DFT code, r²SCAN DFPT Γ-point phonons, permittivity and Born charges with their ground state (8 atoms, 5×5×5 k-mesh, 7×7×7 k-mesh for the density and further k-points of its own for the field's response): 2.3 min on 16 vCPUs (AMD EPYC).", "pydefect, finite-size charge corrections, 11 runs: 2 to 3 s each on 4 vCPUs (AMD EPYC), summing to 23 s.", "Its runs, timed or not, include those on the perfect crystal, and the semilocal search for the defect's structures."]}}